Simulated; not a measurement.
{"series": "V on Pb's site in different crystals", "what_changes": "the host, in order of its band gap", "about": "These values are gathered from the members' own records, and the series may have further members that aren't given here. A pair of members is compared in the methods that have both. The methods disagree on it if two put it in opposite orders, each by more than any stated margin, and it's otherwise too close to tell if one is within that margin. Signs are counted likewise. A percentage is null where the mean size is within the margin. Agreement between methods doesn't show that they're right.", "quantities": [{"quantity": "the donor level, at which it stops being positive, in eV below the conduction-band bottom", "methods_and_checks": ["Each member is one guest atom in a supercell at one k-point, corrected for the cell's size, and usually by a larger cell in r²SCAN, which in narrow gaps has four. With VASP its structures were searched for in PBEsol and relaxed in r²SCAN, with rVV10 where that is named. The hybrids HSE06 and DD-RSH-CAM, in our DFT code, start mainly from those and from each other's, and r²SCAN's levels are set against HSE06's band edges, so the three aren't independent. Spin–orbit coupling is left out. Where an element has several sites, members may be on different ones. A value that isn't settled is left out, and the members' own records have further doubts. On 104 measured levels r²SCAN was 14% of the gap off on average, which passed our mark. It missed on 3d metals on a site and in Ge. On 105 measured levels HSE06 was 13% of the gap off on average, which passed our mark. It missed on 3d metals on a site, on interstitials and in Ge. On 98 measured levels DD-RSH-CAM was 16% of the gap off on average, which passed our mark. It missed on 3d metals on a site, on interstitials, in Ge, on single acceptors, on interstitial hydrogen and on 3d metals. The tests of the method as it's run here weren't blind: the calculation, and our rules for which values count, were refined after results on those cases had been seen, though nothing was fitted to them. In earlier blind tests against measurement, all three passed our mark on hydrogen and missed it on single donors, and r²SCAN passed it on 3d metals and missed it on single acceptors. A level in the gap is never negative, so the tally of signs says nothing here."], "members": [{"member": "PbSe (Fm-3m)", "note": "None was found in DD-RSH-CAM.", "r²SCAN+rVV10": 0.5, "HSE06": 0.7}, {"member": "PbS (Fm-3m)", "note": "None was found in DD-RSH-CAM.", "r²SCAN+rVV10": 0.42, "HSE06": 0.6}, {"member": "PbTiO3 (P4mm)", "r²SCAN": 0.68, "HSE06": 0.68, "DD-RSH-CAM": 1.21}, {"member": "Pb2ZrTiO6 (R3m)", "note": "HSE06 isn't given the part of the larger supercell's change that it has already gained.", "r²SCAN": 1.4, "HSE06": 1.47, "DD-RSH-CAM": 1.85}, {"member": "PbZrO3 (Pbam)", "note": "It isn't settled in DD-RSH-CAM. The host is probably unstable at 0 K.", "r²SCAN": 1.2, "HSE06": 1.37}], "agreement": {"margin": 0.05, "all methods": {"on_each_member's_sign": {"agree": 5, "disagree": 0}, "on_each_pair's_order": {"agree": 4, "disagree": 0}}, "r²SCAN against HSE06": {"on_each_member's_sign": {"agree": 3, "disagree": 0}, "on_each_pair's_order": {"agree": 3, "disagree": 0}, "mean_difference": -0.08, "mean_absolute_difference_as_percent_of_the_mean_size": 6.8, "mean_absolute_difference_in_changes_between_members_as_percent_of_their_mean_size": 21.5}, "r²SCAN+rVV10 against HSE06": {"on_each_member's_sign": {"agree": 2, "disagree": 0}, "on_each_pair's_order": {"agree": 1, "disagree": 0}, "mean_difference": -0.19, "mean_absolute_difference_as_percent_of_the_mean_size": 29.2, "mean_absolute_difference_in_changes_between_members_as_percent_of_their_mean_size": 20.0}, "DD-RSH-CAM against HSE06": {"on_each_member's_sign": {"agree": 2, "disagree": 0}, "on_each_pair's_order": {"agree": 1, "disagree": 0}, "mean_difference": 0.455, "mean_absolute_difference_as_percent_of_the_mean_size": 42.3, "mean_absolute_difference_in_changes_between_members_as_percent_of_their_mean_size": 19.0}}}, {"quantity": "the acceptor level, at which it turns negative, in eV above the valence-band top", "methods_and_checks": ["Each member is one guest atom in a supercell at one k-point, corrected for the cell's size, and usually by a larger cell in r²SCAN, which in narrow gaps has four. With VASP its structures were searched for in PBEsol and relaxed in r²SCAN, with rVV10 where that is named. The hybrids HSE06 and DD-RSH-CAM, in our DFT code, start mainly from those and from each other's, and r²SCAN's levels are set against HSE06's band edges, so the three aren't independent. Spin–orbit coupling is left out. Where an element has several sites, members may be on different ones. A value that isn't settled is left out, and the members' own records have further doubts. On 104 measured levels r²SCAN was 14% of the gap off on average, which passed our mark. It missed on 3d metals on a site and in Ge. On 105 measured levels HSE06 was 13% of the gap off on average, which passed our mark. It missed on 3d metals on a site, on interstitials and in Ge. On 98 measured levels DD-RSH-CAM was 16% of the gap off on average, which passed our mark. It missed on 3d metals on a site, on interstitials, in Ge, on single acceptors, on interstitial hydrogen and on 3d metals. The tests of the method as it's run here weren't blind: the calculation, and our rules for which values count, were refined after results on those cases had been seen, though nothing was fitted to them. In earlier blind tests against measurement, all three passed our mark on hydrogen and missed it on single donors, and r²SCAN passed it on 3d metals and missed it on single acceptors. A level in the gap is never negative, so the tally of signs says nothing here."], "members": [{"member": "PbSe (Fm-3m)", "note": "None was found in each method."}, {"member": "PbS (Fm-3m)", "note": "None was found in each method."}, {"member": "PbTiO3 (P4mm)", "note": "None is counted, though there may be one, in r²SCAN.", "HSE06": 2.9, "DD-RSH-CAM": 2.99}, {"member": "Pb2ZrTiO6 (R3m)", "note": "It is (0/−2) in r²SCAN. HSE06 isn't given the part of the larger supercell's change that it has already gained.", "r²SCAN": 3.37, "HSE06": 3.14, "DD-RSH-CAM": 3.23}, {"member": "PbZrO3 (Pbam)", "note": "It is (0/−2) in r²SCAN and HSE06. It isn't settled in DD-RSH-CAM. The host is probably unstable at 0 K.", "r²SCAN": 3.52, "HSE06": 3.55}], "agreement": {"margin": 0.05, "all methods": {"on_each_member's_sign": {"agree": 3, "disagree": 0}, "on_each_pair's_order": {"agree": 2, "disagree": 0}}, "DD-RSH-CAM against HSE06": {"on_each_member's_sign": {"agree": 2, "disagree": 0}, "on_each_pair's_order": {"agree": 1, "disagree": 0}, "mean_difference": 0.09, "mean_absolute_difference_as_percent_of_the_mean_size": 3.0, "mean_absolute_difference_in_changes_between_members_as_percent_of_their_mean_size": 0.0}, "r²SCAN against HSE06": {"on_each_member's_sign": {"agree": 2, "disagree": 0}, "on_each_pair's_order": {"agree": 1, "disagree": 0}, "mean_difference": 0.1, "mean_absolute_difference_as_percent_of_the_mean_size": 3.9, "mean_absolute_difference_in_changes_between_members_as_percent_of_their_mean_size": 63.4}}}, {"quantity": "formation energy from the elements at 0 K, with the Fermi level in mid-gap, in eV", "methods_and_checks": ["The guest comes from its element at 0 K, and any atom that it replaces returns to its own, so no compound limits their chemical potentials. The Fermi level is in the middle of HSE06's gap, and each method has its own lowest charge there. The elements have r²SCAN's structures and magnetic orders in each method, but for weak moments and moves worth under 0.05 eV, and any change that r²SCAN found in a larger supercell is added in each. Unless it's noted otherwise, the r²SCAN and rev-vdW-DF2 values are VASP's, shifted by our DFT code's difference from it on single points in r²SCAN. The HSE06 value comes from the same code and supercells as its levels, with no dispersion forces. The rev-vdW-DF2 value comes from single points in VASP on r²SCAN's structures and spins, at each charge within 0.5 eV of the lowest in r²SCAN. HSE06's and rev-vdW-DF2's formation energies haven't been checked against measurements."], "members": [{"member": "PbSe (Fm-3m)", "note": "The charge in mid-gap is 0 in r²SCAN+rVV10, 0 in HSE06, +1 in rev-vdW-DF2. HSE06's value rests on elemental V, and a hybrid is poorly suited to a metal with partly filled d bands.", "r²SCAN+rVV10": 0.03, "HSE06": -1.06, "rev-vdW-DF2": 0.71}, {"member": "PbS (Fm-3m)", "note": "The charge in mid-gap is 0 in r²SCAN+rVV10, 0 in HSE06, +1 in rev-vdW-DF2. HSE06's value rests on elemental V, and a hybrid is poorly suited to a metal with partly filled d bands.", "r²SCAN+rVV10": -0.33, "HSE06": -1.42, "rev-vdW-DF2": 0.3}, {"member": "PbTiO3 (P4mm)", "note": "HSE06's value rests on elemental V, and a hybrid is poorly suited to a metal with partly filled d bands.", "r²SCAN": -1.44, "HSE06": -2.53, "rev-vdW-DF2": -0.66}, {"member": "Pb2ZrTiO6 (R3m)", "note": "The charge in mid-gap is +3 in r²SCAN, +1 in HSE06, +3 in rev-vdW-DF2. HSE06's value rests on elemental V, and a hybrid is poorly suited to a metal with partly filled d bands. The shift of VASP's values is 0.33 eV downwards. HSE06 isn't given the part of the larger supercell's change that it has already gained.", "r²SCAN": -1.37, "HSE06": -2.05, "rev-vdW-DF2": -1.07}, {"member": "PbZrO3 (Pbam)", "note": "The charge in mid-gap is +2 in r²SCAN, +1 in HSE06, +2 in rev-vdW-DF2. HSE06's value rests on elemental V, and a hybrid is poorly suited to a metal with partly filled d bands. The host is probably unstable at 0 K.", "r²SCAN": -1.46, "HSE06": -2.14, "rev-vdW-DF2": -0.99}], "agreement": {"margin": 0.1, "all methods": {"on_each_member's_sign": {"agree": 3, "disagree": 2}, "on_each_pair's_order": {"agree": 7, "disagree": 2, "too_close_to_tell": 1}}, "rev-vdW-DF2 against HSE06": {"on_each_member's_sign": {"agree": 3, "disagree": 2}, "on_each_pair's_order": {"agree": 7, "disagree": 2, "too_close_to_tell": 1}, "mean_difference": 1.5, "mean_absolute_difference_as_percent_of_the_mean_size": 81.4, "mean_absolute_difference_in_changes_between_members_as_percent_of_their_mean_size": 65.6}, "r²SCAN against HSE06": {"on_each_member's_sign": {"agree": 3, "disagree": 0}, "on_each_pair's_order": {"agree": 0, "disagree": 0, "too_close_to_tell": 3}, "mean_difference": 0.817, "mean_absolute_difference_as_percent_of_the_mean_size": 36.5, "mean_absolute_difference_in_changes_between_members_as_percent_of_their_mean_size": 85.4}, "r²SCAN+rVV10 against HSE06": {"on_each_member's_sign": {"agree": 1, "disagree": 0, "too_close_to_tell": 1}, "on_each_pair's_order": {"agree": 1, "disagree": 0}, "mean_difference": 1.09, "mean_absolute_difference_as_percent_of_the_mean_size": 87.9, "mean_absolute_difference_in_changes_between_members_as_percent_of_their_mean_size": 0.0}}}]}